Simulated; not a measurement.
{"formula": "LiCeGe2", "space_group": "Pnma", "property": "electric field gradients and quadrupole couplings", "method": {"name": "r²SCAN", "program": "dft", "known_error": "In our tests on 74 crystals, none a known magnet or with a U, 83 quadrupole couplings lay typically 10% from the measured ones, but small ones can be far off, and in four salts with nearly degenerate d orbitals Fe's Mössbauer splittings were mostly 1.6 to 3 times too large."}, "notes": ["The gradients are for atoms at rest. Vzz is the tensor's principal value of largest size. A coupling is the size of eQVzz/h, for the isotope's tabulated quadrupole moment Q (Stone, IAEA, INDC(NDS)-0833, 2021). A site's number counts its element's sites in the structure's order.", "Spin–orbit coupling is left out, which can move the gradients at and beside Ce. In our tests it moved some heavy elements' by next to nothing, and Bi's in Bi₂Se₃ by over half.", "The gradients are those of the magnetic state, whose order, uneven filling of the orbitals or slight distortion can give a site a gradient or an asymmetry that the structure's symmetry forbids. Where it makes a site's atoms differ, the largest is given. An NQR line leaves out the hyperfine field of that order, which would split it.", "The remaining notes are on the crystal's structure and ground state.", "r²SCAN leaves the 4f electron of trivalent Ce at the Fermi level, which can make an insulator a metal. A partly filled 4f shell has several states in r²SCAN, and a calculation can end in one that is up to 0.1 eV per atom above the lowest.", "r²SCAN can give a metal moments that are too large, or that the real one lacks, and can choose the wrong order."], "caution": "Some of these results are doubtful; see the notes after them.", "values": {"sites": {"Li": {"Vzz_1e21_V_per_m2": -0.03}, "Ce": {"Vzz_1e21_V_per_m2": null}, "Ge1": {"Vzz_1e21_V_per_m2": -9.19, "asymmetry": 0.49, "isotope": "73Ge", "quadrupole_coupling_size_MHz": 43.6, "highest_NQR_line_MHz": 7.12}, "Ge2": {"Vzz_1e21_V_per_m2": -10.3, "asymmetry": 0.42, "isotope": "73Ge", "quadrupole_coupling_size_MHz": 48.7, "highest_NQR_line_MHz": 8.0}}}, "structure": {"cell": {"a": 7.874, "b": 3.974, "c": 10.73}, "sites": [["Li", "4c", 0.0087, 0.25, 0.1082], ["Ce", "4c", 0.3646, 0.25, 0.8671], ["Ge", "4c", 0.2757, 0.25, 0.5687], ["Ge", "4c", 0.3403, 0.25, 0.1858]], "relaxed_in": "r²SCAN", "starting_structure": "a measured one from the Crystallography Open Database"}, "ground_state": {"method": "r²SCAN", "program": "dft", "energy_above_hull_meV_per_atom": 0, "magnetic_order": "ferromagnetic", "kind_of_order_is_decided_in_this_method": false}, "notes_on_the_results": {"notes": ["In 10²¹ V/m², Vzz comes out as +9.09 (asymmetry 0.96) at Ce. That isn't given as a value, since the f shell may be partly filled, and this calculation can't be relied on for which of its orbitals are filled.", "At Ge1 and Ge2, a coarser mesh of k-points may change the gradient by up to a quarter, or by 0.04 × 10²¹ V/m² where it is small.", "At Li the asymmetry comes out as 0.19, with Vzz towards a neighbouring Ge, and 7Li's coupling and highest NQR line as 0.032 and 0.016 MHz. Only Vzz is given as a value, and it shows only that the gradient is near zero, since in a metal so small a one may be mostly the k-mesh's noise.", "Where the asymmetry is near 1, Vzz's sign and axis say little.", "The remaining notes are on the crystal's structure and ground state.", "The magnetic order is undecided, since the lowest states are too close to rank with confidence."]}, "run_times": {"this_property": ["r²SCAN single point with electric field gradients, 2 runs (16 atoms, spin-polarised): 1.7 min (270 k-points) and 3.4 min (560 k-points) on 16 vCPUs (AMD EPYC)."]}}